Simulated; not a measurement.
{"step": "Si–H–Si → Si–Si + H on a nearby anion, in a cell of charge +1", "site": "a vacancy of O", "place": "0.3 Å into the Si₀.₇₅Ge₀.₂₅ from interface 1, the upper (001) face of Si₀.₇₅Ge₀.₂₅ under SiO₂", "stack": "HfO₂/SiO₂ on Si₀.₇₅Ge₀.₂₅(001)", "series": ["the reactions of one O vacancy (at O99, a vacancy of O) in a stack of HfO₂/SiO₂ on Si₀.₇₅Ge₀.₂₅(001), by the reagent", "the step Si–H–Si → Si–Si + H on a nearby anion, in a cell of charge +1, at the O vacancy of amorphous SiO₂ in a stack of HfO₂/SiO₂ on Si₀.₇₅Ge₀.₂₅(001), by its depth at interface 1, the upper (001) face of Si₀.₇₅Ge₀.₂₅ under SiO₂", "Si–H–Si → Si–Si + H on a nearby anion, in a cell of charge +1, at the vacancy that O99 leaves in a stack of HfO₂/SiO₂ on Si(001), and in stacks of the same bonding, by the channel's share of Ge"], "model": "The clean cell has 289 atoms and is 10.9 × 10.9 Å in the plane. It repeats 16 Å of Si₀.₇₅Ge₀.₂₅, 6 Å of amorphous SiO₂, 10 Å of amorphous HfO₂ and 6 Å of amorphous SiO₂, with no vacuum. The cell is a periodic stack of 16 Å of Si₀.₇₅Ge₀.₂₅(001), at Si's r²SCAN lattice in the plane, and 10 Å of amorphous HfO₂, of about 9.5 g/cm³, with 6 Å of amorphous SiO₂ between them on each side. The alloy is ordered, and its outermost plane on each face is all Si. The channel's two faces have 24 Si–O and 4 Si–H bonds, and 2 Si–Si between their own atoms. The film has just enough oxygen to close every shell. The learned potentials NEP89 and PET-MAD melted the film and cooled it over about 160 ps, with restraints that kept the faces' chosen bonds, the layers and a small dipole, and kept it from crystallising. It was chosen from several such quenches for a clean gap and a weak field in the channel, in r²SCAN, as HfO₂/SiO₂ on Si(001), whose elements were then changed. r²SCAN made and undid 12 defects in it, to let it settle, and relaxed its atoms and its period. A real interface has many local structures, and this is only one model.", "method": "Plane-wave PAW DFT in our DFT code, with waves that fade out about a cutoff of 510 eV and end at 561, the one k-point (¼, ¼, ¼) and 0.01 eV of Gaussian smearing. A model of springs sketched routes for this step, with its possible partners and the sides from which they meet. A learned potential followed those, and proposed 2 routes. The meta-GGA r²SCAN took a single point at each one's top, and relaxed the ends of each, with all atoms free in a fixed lattice. It ran a climbing-image nudged elastic band of five inner images on 2 of them, and the one with about the lowest top is given, with a preference for the named bonds and for low ends. The screened hybrid HSE06 then relaxed that route's ends and band again. The values in the double range-separated hybrid HISS are single points on HSE06's structures. A charge's periodic images are removed by this study's own solution of Komsa and Pasquarello's model for layered dielectrics. A band edge is the bulk's in the same functional, lined up by the potential in its layer. Every functional's start, top and end were solved with a search for lower electronic states. This is one step at one site of one model, and another mechanism can be lower. The energies have no vibrations, tunnelling or temperature.", "known_errors": "Against 10 measured activation energies of H₂'s reaction with dangling bonds and of the H's loss, with zero-point terms, HSE06 was 0.35 eV off on average (16% of their size). That missed our marks, but beat predicting no change between like cases. The others' mean misses were: HISS 0.36 eV (17%), r²SCAN 0.39 eV (18%). At the Si and Ge of a channel, its barriers counted from H₂ in the gas were on average 0.33 eV too low (21%), and its energies to free an H atom 0.48 eV too high (18%). Some of the measured barriers count from H₂ dissolved in the oxide, which could move that first error by 0.1 eV (6%) either way. Those are all in Si, SiGe, SiC or SiO₂, and no other material's, passivant's or step's energy was checked. In 162 cases drawn at random, a wider search from another seed found a top over 0.1 eV lower in r²SCAN for 11, by up to 1.05 eV (65% of its barrier). In 124 cases, VASP's r²SCAN barrier on the same structures differed by 0.01 eV on average (0.9%).", "notes": ["In r²SCAN another route's end, with the products placed otherwise, lies 0.06 eV under this one's, so the barrier from there is that much higher."], "conventions": "The reaction energy is the end's less the start's. Each is this route's own local minimum, with the reactants or the products side by side, and their lowest form can lie well under it. Atoms keep their numbers in the clean stack, but for added ones and the site's own H, which follow those, and z runs across the layers. Each near atom is given in one periodic image, so a bond may cross the cell's edge. An IAO charge is an atom's charge in our DFT code's intrinsic atomic orbitals. This thin cell's gap is wider than the bulk's, so it can hold a carrier on atoms that it would leave in a thick layer.", "bonds_in_HSE06": {"broken": ["Si95–H290", "Si96–H290"], "formed": ["Si95–Si96", "O106–H290"]}, "barrier_eV": {"HSE06": 2.2, "HISS": 2.42, "r²SCAN": 2.24}, "reverse_barrier_eV": {"HSE06": 1.44, "HISS": 1.55, "r²SCAN": 1.33}, "reaction_energy_eV": {"HSE06": 0.76, "HISS": 0.86, "r²SCAN": 0.9}, "agreement_of_the_functionals": {"spread_of_the_barrier": "0.22 eV, or 10% of HSE06's barrier", "all_give_the_reaction_energy_one_sign": true}, "paths": {"HSE06": {"distance_along_it_angstrom": [0.0, 0.35, 1.72, 2.52, 3.37, 4.15, 4.99], "uncorrected_energy_eV": [0.0, 0.01, 2.18, 1.05, 0.89, 0.79, 0.72], "lengths_angstrom": {"Si95–Si96": [3.35, 3.34, 2.78, 2.53, 2.49, 2.49, 2.49], "Si95–H290": [1.69, 1.68, 1.72, 2.2, 2.35, 2.36, 2.35], "Si96–H290": [1.67, 1.67, 2.05, 2.7, 3.2, 3.67, 4.12], "O106–H290": [2.52, 2.48, 1.28, 0.97, 0.97, 0.97, 0.97]}}, "r²SCAN": {"distance_along_it_angstrom": [0.0, 0.74, 1.7, 2.42, 3.35, 4.17, 4.97], "uncorrected_energy_eV": [0.0, 0.27, 2.22, 1.25, 1.04, 0.93, 0.86], "lengths_angstrom": {"Si95–Si96": [3.36, 3.17, 2.78, 2.55, 2.49, 2.49, 2.5], "Si95–H290": [1.69, 1.69, 1.72, 2.17, 2.35, 2.36, 2.36], "Si96–H290": [1.67, 1.63, 2.07, 2.66, 3.23, 3.73, 4.16], "O106–H290": [2.53, 2.23, 1.28, 0.97, 0.97, 0.97, 0.97]}}}, "hydrogen's_vibrations_in_r²SCAN": {"moving_atoms_with_all_others_held": ["H290"], "harmonic_modes_per_cm": {"start": [608, 793, 1567], "top": ["1462i", 684, 1668], "end": [339, 1101, 3556]}, "zero_point_energy_to_add_eV": {"barrier": {"H": -0.038, "D": -0.027}, "reverse_barrier": {"H": -0.164, "D": -0.116}, "reaction_energy": {"H": 0.126, "D": 0.089}}}, "rates": {"about": "Estimates as (kT/h) exp(−barrier/kT), with any zero-point term above, and with no entropy or tunnelling. They are for atoms that already lie as at that end, so the supply of a reactant isn't in them. A barrier under 0.15 eV has none, nor has a path with no top between its ends, or an end that is held or that lies over a dip. The isotope ratio is from the harmonic partition functions of the modes above. An error of 0.1 eV is a factor of 18 at 125 °C, and of 6 at 400 °C.", "forward at 125 °C": {"log10_per_second": {"HSE06": -14.4, "HISS": -17.2, "r²SCAN": -15.0}, "spread_in_decades": 2.8, "rate_over_that_with_D_for_every_moving_H": 1.5}, "forward at 400 °C": {"log10_per_second": {"HSE06": -3.0, "HISS": -4.7, "r²SCAN": -3.3}, "spread_in_decades": 1.7, "rate_over_that_with_D_for_every_moving_H": 1.4}, "reverse at 125 °C": {"log10_per_second": {"HSE06": -3.2, "HISS": -4.6, "r²SCAN": -1.8}, "spread_in_decades": 2.8, "rate_over_that_with_D_for_every_moving_H": 4.6}, "reverse at 400 °C": {"log10_per_second": {"HSE06": 3.6, "HISS": 2.8, "r²SCAN": 4.4}, "spread_in_decades": 1.6, "rate_over_that_with_D_for_every_moving_H": 2.6}}, "electrons_in_HSE06": {"gap of Si₀.₇₅Ge₀.₂₅, eV": 0.91, "start": {"iao_charges": {"H290": -0.18, "Si96": 0.83, "Si95": 0.81, "O106": -0.88}, "localised orbitals over the valence edge of Si₀.₇₅Ge₀.₂₅": [{"eV": 0.91, "spin": "both", "filling": 0.0, "largest_shares": {"Si95": 0.15, "Si96": 0.13, "H290": 0.12, "Si84": 0.04}}]}, "top": {"iao_charges": {"H290": 0.27, "Si96": 0.58, "Si95": 0.56, "O106": -0.82}, "localised orbitals over the valence edge of Si₀.₇₅Ge₀.₂₅": [{"eV": 0.73, "spin": "both", "filling": 0.0, "largest_shares": {"Si95": 0.22, "H290": 0.11, "Si96": 0.08, "Si84": 0.04}}]}, "end": {"iao_charges": {"H290": 0.44, "Si96": 0.62, "Si95": 0.36, "O106": -0.73}, "localised orbitals over the valence edge of Si₀.₇₅Ge₀.₂₅": [{"eV": 1.02, "spin": "both", "filling": 0.0, "largest_shares": {"Si95": 0.14, "Si96": 0.05, "Si84": 0.04, "Si92": 0.04}}]}}, "ends_in_HSE06": {"start": [{"atom": "H290", "bonds_angstrom": {"Si96": 1.67, "Si95": 1.685}, "bond_angles_degrees": [173.9]}, {"atom": "Si96", "bonds_angstrom": {"O107": 1.63, "H290": 1.67, "Si88": 2.354, "Ge87": 2.442}, "bond_angles_degrees": [92.4, 98.5, 103.0, 108.2, 117.3, 128.6]}, {"atom": "Si95", "bonds_angstrom": {"O106": 1.614, "H290": 1.685, "Si84": 2.334, "Si85": 2.375}, "bond_angles_degrees": [95.4, 99.3, 103.3, 109.8, 116.9, 125.7]}, {"atom": "O106", "bonds_angstrom": {"Si95": 1.614, "Si160": 1.631}, "bond_angles_degrees": [146.5]}], "end": [{"atom": "H290", "bonds_angstrom": {"O106": 0.968}}, {"atom": "Si96", "bonds_angstrom": {"O107": 1.661, "Si88": 2.372, "Ge87": 2.455, "Si95": 2.495}, "bond_angles_degrees": [96.4, 102.6, 103.1, 112.9, 116.2, 122.7]}, {"atom": "Si95", "bonds_angstrom": {"O106": 1.891, "Si85": 2.375, "Si84": 2.378, "Si96": 2.495}, "bond_angles_degrees": [96.0, 107.9, 111.3, 111.9, 113.1, 116.4]}, {"atom": "O106", "bonds_angstrom": {"H290": 0.968, "Si160": 1.726, "Si95": 1.891}, "bond_angles_degrees": [106.1, 112.6, 140.2]}]}, "near_atoms_in_HSE06_angstrom": {"start": {"H290": [0.45, 0.2, -1.09], "O106": [-1.29, -1.0, 0.26], "Si95": [-0.83, -0.87, -1.28], "Si96": [1.69, 1.32, -1.08], "O107": [2.14, 1.35, 0.49], "Si160": [-1.21, -1.88, 1.63], "O169": [-0.6, -1.0, 2.82], "O220": [-0.08, -3.0, 1.34], "Si84": [-2.41, 0.37, -2.47], "Si85": [0.41, -2.49, -2.5], "Si175": [3.13, 0.89, 1.73], "Ge87": [0.37, 2.96, -2.32], "O129": [3.44, -0.68, 1.53], "O236": [-2.72, -2.3, 2.06], "Si88": [3.14, 0.25, -2.59], "O97": [3.2, -2.47, -0.86], "Si92": [-3.38, 2.22, -1.27], "Ge79": [-0.94, 1.61, -3.92], "Si94": [2.12, -3.62, -1.31], "Ge80": [1.71, -1.09, -3.98], "Si91": [4.31, -1.37, -1.4], "O103": [-4.18, 2.1, 0.18], "O101": [-3.53, -3.26, -0.09], "H102": [5.06, -0.74, -0.3], "O205": [4.52, 1.71, 1.67], "Si119": [-3.98, -3.17, 1.47], "Si76": [-3.64, -1.04, -3.95], "Si77": [-0.96, -3.84, -3.89], "O100": [4.53, 3.69, 0.02]}, "top, those over 0.1 Å from the start": {"H290": [0.0, 0.0, 0.0], "O106": [-0.99, -0.75, 0.31], "Si95": [-0.66, -0.73, -1.41], "Si96": [1.42, 1.08, -1.01], "O107": [2.06, 1.27, 0.51], "Si160": [-1.11, -1.81, 1.62], "O220": [-0.02, -2.93, 1.29], "O236": [-2.65, -2.2, 1.91], "Si88": [3.01, 0.22, -2.56]}, "end, those over 0.1 Å from the start": {"H290": [-2.18, -0.47, 0.23], "O106": [-1.32, -0.91, 0.29], "Si95": [-0.44, -0.57, -1.34], "Si96": [1.43, 1.05, -1.05], "O107": [2.01, 1.23, 0.5], "O220": [-0.05, -2.94, 1.22]}}, "other_routes_in_r²SCAN": ["Its top lies 0.07 eV over the given one's."], "run_times": ["r²SCAN relaxation in our DFT code (289 atoms): 197 s on 16 vCPUs (AMD EPYC).", "r²SCAN single point with a search for lower states in our DFT code, 4 runs (289 atoms): 242 to 468 s each on 32 vCPUs (AMD EPYC, Intel Xeon).", "sketches of the reaction's routes from a model of springs: 4 s on 2 vCPUs (AMD EPYC).", "searches for saddles and their ends with a learned potential, and not DFT (289 atoms): 6 s on one shared H100.", "r²SCAN single point in our DFT code, 2 runs (289 atoms): 83 to 115 s each on 16 vCPUs (AMD EPYC, Intel Xeon).", "r²SCAN relaxation of a reaction's end in our DFT code, 4 runs (289 atoms): 190 to 325 s each on 16 vCPUs (AMD EPYC, Intel Xeon 6975P-C).", "r²SCAN elastic band in our DFT code, 2 runs (289 atoms): 1,583 to 2,284 s each on 32 vCPUs (Intel Xeon).", "HSE06 relaxation in our DFT code (289 atoms): 642 s on 32 vCPUs (AMD EPYC).", "HSE06 single point with a search for lower states in our DFT code (289 atoms): 87 s on one H200.", "HSE06 relaxation of a reaction's end in our DFT code, 2 runs (289 atoms): 405 to 660 s each on 32 vCPUs (Intel Xeon).", "HSE06 elastic band in our DFT code (289 atoms): 3,772 s on 60 vCPUs (AMD EPYC).", "HSE06 single point with a search for lower states in our DFT code, 3 runs (289 atoms): 78 to 79 s each on one H100.", "HISS single point with a search for lower states in our DFT code, 4 runs (289 atoms): 97 to 140 s each on one H100.", "r²SCAN displacements of hydrogen in our DFT code, 3 runs (289 atoms): 411 to 756 s each on 16 vCPUs (AMD EPYC, Intel Xeon)."]}